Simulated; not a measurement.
{"material": "amorphous SiO₂/largely crystalline HfO₂ with an oxide layer of 75% Sn and 25% Ti", "family": "dipole layers between amorphous silica and largely crystalline hafnia", "design": {"dopant": "Ti", "codopant": "Sn", "share": 75}, "added_cations_1e14_per_cm2": {"Sn": 5.44, "Ti": 1.81}, "method": "Learned potentials made this structure. NEP89 quenched the two films, and PET-MAD relaxed them, and then, with every mass set to 25 u, melted the middle of the stack at 5000 K, held it at 3200 K for 4.5 ps, cooled it to 1400 K in 9 ps and then to 100 K, and relaxed it. r²SCAN at 500 eV (PAW, Γ point, dipole correction) then relaxed it for up to 12 steps, towards 0.12 eV/Å. Atoms tagged 0 stayed where the potentials put them, and those tagged 2 moved as one body. The undoped stacks' and crystalline oxides' values were calculated beforehand in the DFT code, with the same PAW files. A threshold shift is the vacuum step of a blank, which is the same stack with a layer of HfO₂, less this stack's.", "check_against_measurements": "This method missed its check: for six elements, differences between mean shifts were 0.32 V off, where 0.25 was allowed and predicting no change gives 0.44. That supports a large change's direction, and not its size. The other quantities are unchecked. No measured shift was compared for Sn. Measured with Ti alone, in other stacks: about +0.25 V for 1 nm of its oxide (Maeng et al., Applied Physics Letters 96, 082905, 2010).", "limits": "There is no silicon channel, gate metal or fixed charge, and the layer was put at the interface by hand. The potentials have no explicit long-range electrostatics. PET-MAD's energies favour large dipoles more than r²SCAN's do, so it probably exaggerates differences between layers. The slab's free faces can set its gap. The melt's height is fixed by an assumed volume for each oxide, which the added thickness mostly repeats.", "note": "This is one small glass. Its step scatters from glass to glass by 0.6 to 1.2 V, depending on the layer, so only the mean of many is a prediction. A state's shares are as the DFT code divides it among the atoms, and another division would give other shares.", "zero_of_the_shifts": "The blank only adds HfO₂ to HfO₂, which should shift nothing, yet its vacuum step lies 0.26 ± 0.05 V from that of the stack with no layer, for an unknown cause. So the zero of these shifts is unsure by about that much, and those from the blank were mostly more negative than the measured ones. This layer's mean shift is negative from the blank and positive from the stack with no layer, so the calculation doesn't show which way it moves a threshold.", "threshold_shift_of_all_cells_V": {"mean": -0.177, "standard_error": 0.064, "cells": 120, "mean_from_the_stack_with_no_layer": 0.059}, "r2SCAN": {"vacuum_step_hafnia_less_silica_eV": -1.583, "slab_gap_eV": 3.239, "highest_filled_state_shares": {"Si": 0.0, "O": 0.96, "Hf": 0.03, "Ti": 0.0, "Sn": 0.01}, "lowest_empty_state_shares": {"Si": 0.02, "O": 0.47, "Hf": 0.07, "Ti": 0.2, "Sn": 0.24}, "threshold_shift_V": 0.165, "largest_force_left_eV_per_angstrom": 1.819, "dopants": {"Sn": {"effective_coordination_number": 4.86, "oxygen_bond_angstrom": 2.024, "share_of_its_oxygens_on_Si": 0.44, "share_of_its_oxygens_on_Hf": 0.56}, "Ti": {"effective_coordination_number": 4.2, "oxygen_bond_angstrom": 1.878, "share_of_its_oxygens_on_Si": 0.33, "share_of_its_oxygens_on_Hf": 0.56}}, "Si_O_Si_bridges": 38, "oxygens_on_one_Si": 20, "O_O_bonds": 0}, "structure_from_the_learned_potentials": {"cell_angstrom": [10.5, 10.5, 29.0], "elements": "Si O O Si Si Si Si O O Si Si O Si O O O O O O Si O O Si O O O O Si O Si O Si O O O O O O Si O O O Si O Si O Si Si O Si O Si Si O O Si O O O O O O O Si O Si O O O O O O O O O Hf Hf Hf O O O Hf O Hf O Hf O Hf Hf Hf O O O Hf O O Hf Hf O O Hf Hf O O O Hf O O Hf O O Hf O O O O O Hf Hf O O Hf O O Hf O O Hf Hf O O O O O O O O O O O Hf O O O O O Ti O O O O O O O Ti Sn Sn Sn O Sn O Sn Sn O O O O O", "tags": "000110000011010101110110011001011111011101001111100011011110010010101010121212222212222122112112112121211122111211212122112212222111211211211122111111111111111111111111", "positions_angstrom": [[0.76, 0.581, 5.792], [4.452, 4.374, 7.958], [8.65, 3.185, 6.681], [3.514, 3.349, 12.15], [10.03, 5.116, 10.22], [4.683, 7.5, 6.492], [5.706, 1.906, 5.885], [0.191, 9.733, 6.499], [2.17, 0.05, 5.14], [8.631, 1.666, 6.092], [6.124, 7.188, 10.454], [4.54, 7.174, 10.205], [9.533, 9.768, 7.641], [8.808, 7.882, 15.211], [4.379, 6.017, 5.879], [0.643, 4.303, 11.083], [1.183, 1.844, 6.717], [1.559, 0.254, 10.826], [8.909, 5.449, 11.354], [9.161, 1.159, 13.094], [5.341, 3.475, 5.62], [5.412, 9.923, 9.214], [7.448, 4.927, 11.793], [3.704, 10.429, 7.395], [3.813, 7.754, 7.847], [4.063, 10.062, 11.578], [0.051, 6.6, 9.826], [9.352, 4.511, 7.285], [2.787, 3.875, 5.981], [0.915, 1.343, 18.175], [4.206, 8.718, 5.501], [3.792, 10.407, 16.573], [10.154, 10.169, 9.086], [6.99, 0.103, 16.466], [0.213, 4.68, 16.878], [6.483, 0.639, 11.313], [7.197, 1.58, 5.342], [6.329, 6.03, 11.523], [3.237, 4.296, 9.084], [7.224, 3.689, 10.745], [8.646, 0.603, 7.335], [3.725, 3.89, 10.579], [1.56, 3.396, 6.929], [2.054, 3.38, 8.474], [3.26, 7.255, 9.261], [8.526, 2.896, 15.76], [0.819, 7.654, 10.79], [2.656, 0.287, 12.022], [2.103, 8.172, 9.916], [7.62, 7.162, 7.64], [9.89, 1.242, 5.099], [4.726, 0.668, 8.425], [5.533, 9.921, 10.857], [7.836, 2.142, 13.092], [8.622, 8.436, 7.637], [10.497, 10.343, 10.66], [7.065, 6.903, 9.15], [4.371, 1.691, 9.639], [1.298, 7.042, 12.214], [9.582, 4.357, 8.881], [0.354, 4.46, 6.65], [10.329, 8.837, 11.227], [4.675, 0.869, 5.165], [4.265, 4.461, 6.334], [9.574, 0.833, 11.538], [3.661, 10.243, 5.77], [2.619, 5.782, 9.152], [8.454, 5.859, 7.056], [0.843, 7.816, 15.928], [5.608, 1.663, 7.502], [8.656, 10.359, 13.893], [6.298, 7.531, 6.753], [9.994, 1.46, 20.413], [6.576, 1.545, 23.899], [4.818, 8.585, 20.226], [5.138, 1.544, 22.373], [0.382, 3.117, 15.401], [10.393, 5.04, 22.369], [6.25, 10.293, 22.086], [9.021, 5.038, 23.837], [3.724, 6.8, 21.894], [10.388, 1.544, 22.37], [4.237, 9.361, 15.397], [5.135, 8.545, 22.379], [3.722, 10.297, 21.891], [7.723, 10.292, 23.471], [8.982, 3.284, 21.886], [8.973, 6.647, 19.695], [7.726, 6.792, 23.471], [7.726, 3.289, 23.469], [3.144, 3.726, 17.876], [7.272, 9.857, 19.318], [3.765, 8.549, 23.851], [5.03, 7.132, 15.257], [9.87, 7.212, 17.962], [8.976, 6.794, 21.886], [9.067, 10.308, 19.769], [3.582, 10.336, 19.827], [1.324, 8.544, 23.898], [10.322, 5.063, 20.101], [2.473, 6.794, 23.476], [4.182, 3.434, 19.642], [6.259, 3.292, 22.078], [0.447, 2.86, 18.765], [7.862, 5.577, 16.644], [6.363, 5.421, 17.923], [1.01, 3.292, 22.078], [6.582, 5.04, 23.899], [7.433, 9.182, 14.974], [10.353, 2.046, 13.802], [5.753, 3.359, 18.06], [2.475, 3.292, 23.472], [7.421, 4.775, 13.411], [9.878, 8.494, 20.238], [1.002, 6.794, 22.085], [4.764, 6.869, 18.205], [1.0, 10.295, 22.085], [6.048, 8.646, 18.413], [2.471, 10.295, 23.475], [9.017, 8.544, 23.841], [2.635, 4.872, 20.036], [3.493, 6.817, 19.716], [3.766, 1.544, 23.847], [3.731, 3.29, 21.89], [9.157, 3.252, 19.751], [6.251, 6.795, 22.087], [1.329, 5.041, 23.898], [10.387, 8.545, 22.371], [5.142, 5.041, 22.374], [6.211, 7.964, 13.978], [8.225, 1.858, 18.639], [6.345, 8.042, 16.549], [8.972, 10.295, 21.884], [10.442, 5.061, 14.404], [5.138, 5.095, 20.165], [6.577, 8.543, 23.901], [0.822, 1.652, 16.614], [7.171, 7.089, 19.07], [1.324, 1.547, 23.9], [2.289, 1.106, 18.996], [9.604, 6.331, 16.035], [5.887, 2.752, 15.432], [3.77, 5.043, 23.843], [9.016, 1.539, 23.844], [7.925, 4.746, 19.258], [1.984, 6.617, 18.294], [7.316, 3.255, 14.386], [4.512, 10.026, 18.01], [2.325, 8.721, 19.499], [2.817, 4.498, 12.988], [5.044, 5.214, 16.102], [3.922, 1.478, 16.393], [2.233, 9.811, 16.691], [2.047, 10.056, 13.349], [3.994, 3.4, 16.189], [7.041, 1.982, 17.027], [1.038, 5.218, 12.795], [2.244, 8.741, 14.786], [3.216, 7.084, 14.478], [1.067, 8.444, 17.88], [2.446, 3.514, 15.351], [1.368, 4.705, 18.485], [5.809, 2.397, 10.878], [2.841, 1.887, 12.287], [6.408, 8.606, 11.162], [0.076, 10.371, 18.327], [4.745, 1.546, 20.24], [5.071, 3.13, 12.568]]}, "structure_after_r2SCAN": {"cell_angstrom": [10.5, 10.5, 29.0], "elements": "Si O O Si Si Si Si O O Si Si O Si O O O O O O Si O O Si O O O O Si O Si O Si O O O O O O Si O O O Si O Si O Si Si O Si O Si Si O O Si O O O O O O O Si O Si O O O O O O O O O Hf Hf Hf O O O Hf O Hf O Hf O Hf Hf Hf O O O Hf O O Hf Hf O O Hf Hf O O O Hf O O Hf O O Hf O O O O O Hf Hf O O Hf O O Hf O O Hf Hf O O O O O O O O O O O Hf O O O O O Ti O O O O O O O Ti Sn Sn Sn O Sn O Sn Sn O O O O O", "tags": "000110000011010101110110011001011111011101001111100011011110010010101010121212222212222122112112112121211122111211212122112212222111211211211122111111111111111111111111", "positions_angstrom": [[0.76, 0.581, 5.792], [4.452, 4.374, 7.958], [8.65, 3.185, 6.681], [3.561, 3.123, 12.11], [10.061, 5.088, 10.185], [4.683, 7.5, 6.492], [5.706, 1.906, 5.885], [0.191, 9.733, 6.499], [2.17, 0.05, 5.14], [8.631, 1.666, 6.092], [6.24, 7.024, 10.433], [4.66, 7.028, 10.164], [9.533, 9.768, 7.641], [9.747, 7.692, 15.074], [4.379, 6.017, 5.879], [0.683, 4.127, 10.857], [1.183, 1.844, 6.717], [1.84, 0.069, 10.745], [9.035, 5.349, 11.439], [9.836, 1.21, 13.056], [5.341, 3.475, 5.62], [5.583, 9.949, 9.093], [7.566, 4.801, 11.854], [3.704, 10.429, 7.395], [3.813, 7.754, 7.847], [4.356, 9.827, 11.409], [0.087, 6.588, 9.883], [9.352, 4.511, 7.285], [2.787, 3.875, 5.981], [1.962, 0.939, 17.848], [4.206, 8.718, 5.501], [4.812, 10.065, 16.261], [10.244, 10.08, 9.073], [7.826, -0.456, 16.508], [1.368, 4.402, 16.483], [6.728, 0.525, 11.274], [7.197, 1.58, 5.342], [6.416, 5.864, 11.52], [3.237, 4.269, 9.099], [7.387, 3.546, 10.837], [8.646, 0.603, 7.335], [3.58, 3.864, 10.625], [1.56, 3.396, 6.929], [2.054, 3.38, 8.474], [3.35, 7.191, 9.27], [9.584, 2.469, 15.871], [0.948, 7.573, 10.85], [2.966, -0.009, 11.916], [2.235, 8.091, 10.0], [7.62, 7.162, 7.64], [9.89, 1.242, 5.099], [4.726, 0.668, 8.425], [5.813, 9.813, 10.712], [8.872, 2.538, 13.166], [8.622, 8.436, 7.637], [10.745, 10.265, 10.608], [7.133, 6.712, 9.117], [4.491, 1.68, 9.692], [1.47, 6.818, 12.204], [9.582, 4.357, 8.881], [0.354, 4.46, 6.65], [10.53, 8.805, 11.305], [4.675, 0.869, 5.165], [4.265, 4.461, 6.334], [9.938, 0.871, 11.448], [3.661, 10.243, 5.77], [2.641, 5.76, 9.138], [8.454, 5.859, 7.056], [1.93, 7.339, 15.584], [5.608, 1.663, 7.502], [9.192, 10.469, 13.857], [6.298, 7.531, 6.753], [11.153, 1.035, 20.099], [7.657, 1.102, 23.594], [5.893, 8.182, 19.904], [6.219, 1.101, 22.068], [1.564, 2.779, 15.127], [11.474, 4.596, 22.064], [7.331, 9.85, 21.781], [10.102, 4.595, 23.532], [4.805, 6.356, 21.589], [11.469, 1.1, 22.065], [5.213, 9.348, 14.873], [6.216, 8.102, 22.074], [4.803, 9.854, 21.586], [8.804, 9.849, 23.166], [10.063, 2.84, 21.581], [10.012, 6.239, 19.42], [8.807, 6.348, 23.166], [8.808, 2.845, 23.164], [4.17, 3.34, 17.652], [8.405, 9.217, 19.044], [4.846, 8.106, 23.546], [6.336, 6.441, 14.576], [10.904, 6.829, 17.698], [10.057, 6.35, 21.582], [10.132, 9.9, 19.473], [4.634, 9.911, 19.517], [2.405, 8.101, 23.593], [11.376, 4.651, 19.788], [3.554, 6.35, 23.171], [5.206, 2.989, 19.378], [7.34, 2.849, 21.773], [1.433, 2.47, 18.367], [8.739, 5.036, 16.093], [7.359, 4.972, 17.676], [2.09, 2.848, 21.773], [7.663, 4.596, 23.594], [8.296, 8.93, 14.74], [11.273, 1.743, 13.635], [6.779, 2.894, 17.866], [3.556, 2.848, 23.167], [7.498, 4.724, 13.477], [10.972, 8.062, 19.95], [2.083, 6.35, 21.78], [5.832, 6.412, 18.004], [2.081, 9.851, 21.78], [7.073, 8.224, 17.983], [3.552, 9.852, 23.17], [10.098, 8.1, 23.536], [3.678, 4.494, 19.767], [4.524, 6.445, 19.442], [4.847, 1.101, 23.542], [4.812, 2.847, 21.585], [10.203, 2.8, 19.446], [7.332, 6.351, 21.783], [2.41, 4.598, 23.593], [11.468, 8.101, 22.066], [6.223, 4.598, 22.069], [7.326, 7.778, 13.527], [9.2, 1.284, 18.547], [7.147, 7.523, 16.078], [10.054, 9.851, 21.579], [10.621, 4.658, 14.233], [6.227, 4.618, 19.887], [7.658, 8.1, 23.596], [1.933, 1.252, 16.279], [8.285, 6.644, 18.564], [2.405, 1.104, 23.595], [3.32, 0.701, 18.703], [10.515, 6.076, 15.792], [7.054, 2.368, 15.301], [4.851, 4.599, 23.538], [10.097, 1.095, 23.539], [9.023, 4.313, 18.868], [3.036, 6.234, 18.0], [8.398, 3.379, 14.713], [5.479, 9.528, 17.684], [3.355, 8.312, 19.222], [2.59, 3.955, 13.108], [6.083, 4.744, 15.92], [5.021, 1.135, 16.302], [3.287, 9.358, 16.398], [2.533, 9.599, 13.196], [5.122, 2.998, 16.021], [8.071, 1.471, 16.893], [1.028, 4.966, 12.555], [3.367, 8.342, 14.493], [4.468, 6.772, 14.07], [2.13, 8.028, 17.548], [3.61, 3.082, 15.151], [2.413, 4.329, 18.187], [5.975, 2.258, 10.938], [3.183, 1.565, 12.248], [6.653, 8.478, 10.976], [1.114, 9.963, 17.982], [5.8, 1.09, 19.945], [5.141, 3.139, 12.479]]}, "run_times": ["melt and quench of 2 cells with the learned potential PET-MAD, 64 runs (168 atoms): 2,033 to 5,583 s each on 4 vCPUs (AMD EPYC, Intel Xeon).", "r²SCAN relaxation, 127 runs (168 atoms): 109 to 1,089 s each on 16 vCPUs (AMD EPYC, Intel Xeon).", "HSE06 single point, 3 runs (168 atoms): 490 to 1,494 s each on 16 vCPUs (AMD EPYC, Intel Xeon)."]}